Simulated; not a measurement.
{"formula": "Ba4Tc3O10", "space_group": "I4/mmm", "property": "Bader charges", "method": {"name": "r²SCAN, with Bader's analysis of the density", "program": "our DFT code", "known_error": "In our tests on over 100 crystals, our DFT code's and VASP's mean charges of an element differed by 0.01 e in the median, and by about 0.3 e at most, in perchlorates, where our DFT code's match a calculation with all the electrons."}, "notes": ["Sites are numbered by element in the order of the structure's list, and are given only where an element's atoms differ by 0.05 e or more.", "A Bader charge is not an oxidation state: in a salt it's usually smaller, and in an alloy it also counts how the atoms share the space.", "Our own script averages the atoms' charges, and gives any maximum of the density on a bond between two like atoms of a non-metal or metalloid to those atoms.", "The remaining notes are on the crystal's structure and ground state.", "r²SCAN can choose the wrong magnetic order, or give one to a crystal that really has none."], "caution": "The crystal's structure or ground state is in some doubt; see the notes after the results.", "values": {"mean_charges_e": {"Ba": 1.57, "Tc": 2.07, "O": -1.25}, "charges_of_unlike_sites_e": {"O1": -1.23, "O2": -1.24, "O3": -1.31, "O4": -1.23}, "mean_basin_volumes_Å3": {"Ba": 21.7, "Tc": 10.3, "O": 12.2}}, "structure": {"cell": {"a": 4.032, "c": 29.551}, "sites": [["Ba", "4e", 0, 0, 0.2977], ["Ba", "4e", 0, 0, 0.4321], ["Tc", "2a", 0, 0, 0], ["Tc", "4e", 0, 0, 0.1378], ["O", "4c", 0, 0.5, 0], ["O", "4e", 0, 0, 0.0683], ["O", "4e", 0, 0, 0.2059], ["O", "8g", 0, 0.5, 0.1378]], "relaxed_in": "r²SCAN", "starting_structure": "a calculated one from the Alexandria database"}, "ground_state": {"method": "r²SCAN", "program": "our DFT code", "energy_above_hull_meV_per_atom": 0, "magnetic_order": "antiferromagnetic"}, "notes_on_the_results": {"notes": ["The remaining notes are on the crystal's structure and ground state.", "Without a U, the gap in r²SCAN of a compound with moments on an open d shell can be several times too narrow."]}, "run_times": {"this_property": ["Our DFT code, r²SCAN single point with Bader charges (34 atoms, 80 k-points, spin-polarised): 91 s on 16 vCPUs (Intel Xeon)."]}}